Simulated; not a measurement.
{"material": "amorphous Hf₅₃Ti₂₅Si₂₂ oxide", "nominal_atomic_percent": {"Hf": 17.67, "O": 66.67, "Si": 7.33, "Ti": 8.33}, "how_its_cells_were_made": "The learned potential PET-MAD-S 1.6 cooled 6 melts of about 100 atoms (starting temperature 4200 to 4300 K) at 91 to 95 K/ps, with its pressure corrected to DFT's, to 45% of their starting temperature, and then to 300 K in a few ps. VASP, in r²SCAN+rVV10 without spin, then relaxed each glass's atoms and volume at 0 K. Springs kept the hot anions from pairing. So fast a quench leaves more disorder than a real glass has, and the composition may really crystallise or unmix.", "cell": "Number 1 of 6. One cell's values scatter about the glass's.", "atoms_in_the_cell": {"Hf": 18, "O": 66, "Si": 7, "Ti": 8}, "structure": {"method": "A learned potential's quench, last relaxed in r²SCAN+rVV10 by our DFT code.", "cubic_cell_side_angstrom": 10.566, "positions_angstrom": {"Hf": [[7.56, 10.2, 4.44], [4.71, 8.81, 10.03], [6.49, 6.99, 4.8], [7.8, 8.07, 1.89], [10.27, 7.51, 4.21], [10.19, 2.4, 5.02], [8.63, 5.27, 6.5], [5.92, 2.06, 2.95], [8.01, 4.66, 3.24], [0.51, 2.83, 1.48], [9.95, 8.71, 9.55], [8.64, 3.16, 9.42], [1.78, 9.07, 1.07], [1.67, 1.08, 9.48], [4.57, 8.27, 2.55], [6.86, 8.87, 7.49], [10.1, 5.81, 0.7], [2.78, 2.8, 4.66]], "O": [[4.43, 4.38, 7.84], [8.63, 9.71, 0.68], [0.57, 10.09, 10.23], [1.46, 6.58, 3.85], [1.64, 0.09, 7.79], [9.27, 0.74, 4.37], [8.91, 9.02, 3.33], [9.39, 6.68, 2.37], [1.47, 0.48, 2.02], [8.73, 5.19, 9.82], [10.39, 2.24, 10.06], [6.31, 7.77, 9.13], [9.29, 4.08, 1.77], [1.22, 3.3, 6.1], [5.72, 0.58, 4.43], [5.72, 2.04, 7.48], [1.5, 5.36, 7.99], [3.44, 7.86, 0.89], [8.78, 9.7, 8.14], [7.24, 0.45, 2.47], [3.6, 9.92, 2.48], [5.94, 8.51, 1.08], [6.79, 6.37, 2.81], [5.11, 9.83, 6.92], [3.77, 2.15, 3.0], [9.27, 4.12, 4.92], [4.15, 7.03, 4.16], [10.48, 6.41, 6.14], [7.59, 8.5, 5.68], [5.19, 1.39, 0.98], [9.91, 3.95, 7.76], [1.85, 2.98, 8.57], [6.65, 5.07, 5.51], [3.14, 4.73, 4.8], [2.5, 6.89, 6.25], [1.24, 0.97, 4.58], [2.33, 2.27, 0.57], [0.54, 7.58, 0.29], [5.94, 10.32, 9.31], [7.77, 1.75, 0.34], [8.49, 6.44, 4.7], [7.9, 1.55, 8.53], [0.74, 8.79, 2.74], [4.12, 2.01, 9.3], [5.01, 2.88, 5.22], [7.43, 0.29, 6.4], [3.21, 1.3, 6.02], [0.61, 7.91, 8.14], [0.28, 9.23, 5.21], [6.24, 3.95, 1.93], [9.74, 1.17, 1.99], [2.98, 9.28, 5.54], [0.96, 3.07, 3.45], [3.13, 10.35, 10.46], [6.46, 5.87, 0.02], [9.91, 1.35, 6.82], [3.55, 8.18, 8.53], [5.48, 7.37, 6.57], [7.48, 2.84, 3.8], [4.24, 4.48, 0.2], [8.08, 6.78, 7.92], [6.32, 8.69, 3.54], [6.48, 3.44, 9.87], [8.51, 7.45, 10.48], [7.47, 4.01, 7.59], [1.02, 4.6, 0.67]], "Si": [[1.11, 6.73, 7.19], [8.38, 0.63, 1.3], [7.51, 6.53, 9.49], [0.95, 3.88, 7.58], [2.78, 6.26, 4.69], [5.84, 4.44, 0.43], [8.62, 0.64, 7.43]], "Ti": [[5.98, 1.52, 9.68], [3.93, 8.31, 6.8], [5.78, 3.78, 6.75], [1.63, 10.34, 6.01], [3.4, 1.05, 1.53], [3.54, 3.68, 9.27], [0.17, 10.47, 3.32], [5.01, 1.05, 6.11]]}}, "density": {"method": "The volume that VASP's r²SCAN+rVV10 gave after the learned potential's quench.", "known_error": "It was 4% from the measured density (root mean square) in 45 oxide glasses and dense films.", "g_per_cm3": 6.83}, "thermal_conductivity": {"method": "Calculated by the harmonic theory of Allen and Feldman, in r²SCAN+rVV10 without spin, by our plane-wave PAW DFT code. That relaxed the cell's atoms again at its volume, to 0.003 eV/Å, and found its force constants by perturbation theory, at 500 eV and Γ. They were interpolated to 4×4×4 wavevectors, with the long-ranged forces of the Born charges. A mode's diffusivity sums its couplings to the others by the heat flux, and we gave that sum's delta function a Gaussian's standard deviation of 1.3 meV, which is four spacings of the lower half of the modes. The modes have Bose–Einstein statistics, and the structure is frozen at every temperature. Anharmonicity, the long free paths of sound waves, any electrons' heat and a film's interfaces are left out.", "known_error": "It usually reads low, and it failed its check on films. For about 55 bulk oxide glasses at room temperature, it gave a median 0.8 of the measured value, and 0.65 to 1.1 for eight in ten. About a quarter of those were measured as diffusivities, which we multiplied by our own heat capacities. For 19 oxide and nitride films the median was 0.8 too, but that range was 0.5 to 1.6, and it predicted the changes between one laboratory's films no better than assuming none. In–Zn and In–Ga–Zn oxides read 0.45 to 0.75, and no oxide of Hf or Zr could be checked. Other temperatures are nearly unchecked, and the cold values can be much lower still, as Si₃N₄'s was at 100 K.", "cautions": ["Some of these results are doubtful; see the notes after them."], "at_300_k_w_per_m_k": 0.843, "along_x_y_and_z_at_300_k_w_per_m_k": [0.851, 0.836, 0.843], "by_temperature_w_per_m_k": {"100 K": 0.392, "150 K": 0.557, "200 K": 0.683, "250 K": 0.776, "300 K": 0.843, "400 K": 0.93, "500 K": 0.98, "600 K": 1.01}, "notes_on_the_results": {"cautions": ["In this cell, some interpolated modes away from Γ are imaginary, and are left out."]}}, "dielectric_response": {"method": "Perturbation theory in r²SCAN+rVV10 by our DFT code, on a shifted 2×2×2 mesh, with the ions' part from the harmonic modes at Γ. One soft mode can dominate that part in a cell.", "known_error": "These weren't themselves checked against measurements. In 356 oxide cells both constants were a median 2% above those of a method in VASP, whose static constant erred by about 25% against measured oxides. That one was 1.6 to 1.8 times too high for five of nine films with much La or Zr, and only 0.4 to 0.6 of the four highest measured constants, those of Nb₂O₅, SrTa₂O₆, LaLuO₃ and a bismuth borate.", "electronic_dielectric_constant": 4.19, "static_dielectric_constant": 24.2, "mean_born_charges_e": {"Hf": 5.02, "O": -2.33, "Si": 3.7, "Ti": 4.68}}, "run_times": ["r²SCAN+rVV10 relaxation, perturbation theory with a field and Allen–Feldman sums in our DFT code (99 atoms): 617 s on 16 vCPUs (AMD EPYC)."]}